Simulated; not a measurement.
{"formula": "Ca3MgNp2N6", "space_group": "C2/m", "property": "magnetic ground state among collinear orders", "method": {"name": "r²SCAN", "program": "dft", "known_error": "On compounds of Ce, Yb and the actinides in our tests, it told rightly whether a magnet has a net moment or is an antiferromagnet in 29 of 41, and gave moments to 30 of 43 that have no magnetic order."}, "notes": ["The moments are spins alone, and a site's is that within a sphere whose radius is about 0.4 of its atom's shortest bond.", "A label such as N1 counts that element's sites, in the structure's order.", "The values with spin–orbit coupling rest on a further run, with no atom moved and the spins started along c. All the others leave it out. A small change in an actinide's spin doesn't show that the coupling matters little.", "A partly filled 5f shell has several states in r²SCAN, and a calculation can end in one that is up to 0.1 eV per atom above the lowest, with another gap and another ranking of the magnetic orders.", "The moments on neptunium are the spins alone, without the orbital moment, which opposes the spin and is usually as large or larger. The real moments on neptunium, and their order, may be quite different, or they may vanish.", "r²SCAN puts the filled 5f levels of neptunium too high and the empty ones too low, so the real gap may be much wider than r²SCAN's.", "The ground state's two gaps alone don't show whether spin–orbit coupling has inverted the bands.", "With spin–orbit coupling a gap in r²SCAN is usually too narrow, unless the bands are inverted, so it needn't be nearer the real one than the gap without."], "caution": "Some of these results are doubtful; see the notes after them.", "values": {"magnetic_order": "ferromagnetic", "kind_of_order_is_decided_in_this_method": true, "net_moment_μB_per_formula_unit": 4.0, "magnetisation_T": 0.27, "site_moments_μB": {"Np": 1.76, "N1": -0.05, "N2": -0.12, "N3": -0.11}, "with_spin_orbit": {"sizes_of_spin_moments_μB": {"Np": 1.61}, "net_spin_moment_μB_per_formula_unit": 3.73}, "without_it_on_the_same_k_points": {"sizes_of_spin_moments_μB": {"Np": 1.76}, "net_spin_moment_μB_per_formula_unit": 4.0}, "list_of_orders": [{"order": "parallel spins", "energy_meV_per_magnetic_atom": 0}, {"order": "spins opposed in none of the Np–Np pairs at 3.53 Å, all at 5.51 Å and all at 5.88 Å", "energy_meV_per_magnetic_atom": 1.5}, {"order": "spins opposed in none of the Np–Np pairs at 3.53 Å, none at 5.51 Å and all at 5.88 Å", "energy_meV_per_magnetic_atom": 1.7}, {"order": "spins opposed in none of the Np–Np pairs at 3.53 Å, all at 5.51 Å and none at 5.88 Å", "energy_meV_per_magnetic_atom": 2.4}]}, "structure": {"cell": {"a": 14.283, "b": 3.537, "c": 7.02, "beta": 105.72}, "sites": [["Ca", "2a", 0, 0, 0], ["Ca", "4i", 0.3371, 0, 0.6578], ["Mg", "2c", 0, 0, 0.5], ["Np", "4i", 0.3372, 0, 0.182], ["N", "4i", 0.159, 0, 0.5955], ["N", "4i", 0.1832, 0, 0.082], ["N", "4i", 0.4839, 0, 0.2418]], "relaxed_in": "r²SCAN", "starting_structure": "a calculated one from the Alexandria database"}, "ground_state": {"method": "r²SCAN", "program": "dft", "energy_above_hull_meV_per_atom": 29}, "notes_on_the_results": {"notes": ["By their coarse meshes of k-points, the list's energies can be several meV off.", "This is the lowest state found from 14 collinear starts. The list's distances and energies, per Np, are from rougher runs with fewer k-points, on the structure relaxed from parallel spins. With the full k-points, and relaxed only where that promised a gain, the best other state lies 1.2 meV per Np higher. The list leaves out further states, from +4.4 up."]}}